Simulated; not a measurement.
{"formula": "Mg3ZnS4", "space_group": "P-43m", "property": "spin–orbit splittings at the band edges", "method": {"name": "r²SCAN with spin–orbit coupling", "program": "dft", "known_error": "In our tests on 11 semiconductors with no atom heavier than tellurium, r²SCAN's split-off energies were typically 5% under the measured ones (in Carrier and Wei, arXiv:cond-mat/0403409), while its gaps are usually too narrow, and its spin splittings have had only one test against measurement (Sakano et al., arXiv:1205.3005)."}, "notes": ["The bands, and so the gap, were made self-consistent with spin–orbit coupling, with no atom moved.", "The remaining notes are on the crystal's structure and ground state.", "The gap in r²SCAN is typically 20 to 30% too narrow, by our tests."], "values": {"r²SCAN_gap_without_the_coupling_eV": 3.58, "r²SCAN_gap_with_the_coupling_eV": 3.55, "valence_top_at": "Γ", "conduction_bottom_at": "Γ", "valence_split_off_energy_eV": 0.073, "valence_spin_splitting_meV": 0, "conduction_spin_splitting_meV": 0, "conduction_spin_splitting_coefficient_α_eV_Å": "under 0.05"}, "structure": {"cell": {"a": 5.594}, "sites": [["Mg", "3c", 0, 0.5, 0.5], ["Zn", "1a", 0, 0, 0], ["S", "4e", 0.2435, 0.2435, 0.2435]], "relaxed_in": "r²SCAN", "starting_structure": "a calculated one from the Alexandria database"}, "ground_state": {"method": "r²SCAN", "program": "dft", "energy_above_hull_meV_per_atom": 35, "magnetic_order": "none"}, "notes_on_the_results": {"notes": ["Without the coupling, the valence edge at Γ is a threefold level. With it, the edge there is fourfold, counting spins, and a twofold level lies 73 meV lower, which is the split-off energy.", "Without the coupling, the conduction edge isn't a threefold level that lies clear of the other bands, so it gets no split-off energy.", "Spins at the valence edge: the band's two branches lie within 1 meV of each other. At Γ the level is fourfold, or nearly, so no one linear coefficient describes it.", "Spins at the conduction edge: the band's two branches lie within 1 meV of each other. Near Γ they have no splitting that is linear in k, or one with a coefficient under 0.05 eV Å."]}, "run_times": {"this_property": ["r²SCAN+SOC single point with band energies (8 atoms, 54 k-points, with a search for the band edges over many further k-points): 25 s on 16 vCPUs (AMD EPYC)."]}}